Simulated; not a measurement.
{"formula": "Ba2Mg7F18", "space_group": "P-1", "property": "effective masses", "method": {"name": "r²SCAN without spin–orbit coupling or phonons, as the bare bands' conductivity masses, averaged over each edge's carriers at 300 K", "program": "The DFT code and BoltzTraP2 26.3.1", "known_error": "We have no test on bands as narrow as its holes', whose masses depend strongly on the functional, and whose real carriers often hop as small polarons, while in our tests the electrons' masses of 12 semiconductors were 8% off HSE06's."}, "notes": ["A carrier's mass is the harmonic mean over directions.", "The distance to the next band is the least at one k-point, among the states within 0.1 eV of the edge.", "A density-of-states mass gives the effective density of states at 300 K, and can lie under the conductivity mass where a band isn't parabolic.", "Values are capped at 50 mₑ. A heavier mass is only rough, and the interpolation's noise can make it far too light.", "Coordinates of k are in the reciprocal axes of the conventional cell.", "The remaining notes are on the crystal's structure and ground state.", "The gap of a halide in r²SCAN is typically 25 to 35% too narrow, by our tests."], "values": {"electron_mass_mₑ": 0.52, "electron_masses_by_direction_mₑ": {"at 12° from [11−1]": 0.51, "across that direction": 0.52}, "electron_density_of_states_mass_mₑ": 0.51, "effective_density_of_conduction_states_at_300_K_per_cm3": 9.2e+18, "conduction_bottom_at": "Γ", "distance_to_the_next_conduction_band_eV": 1.48, "hole_mass_mₑ": 30, "hole_masses_by_direction_mₑ": {"at 9° from [110]": 18, "at 19° from [1−10]": 35, "at 15° from the normal to the ab plane": "over 50"}, "hole_density_of_states_mass_mₑ": 25, "effective_density_of_valence_states_at_300_K_per_cm3": 3.1e+21, "valence_top_at": "zone-boundary point k = (0.5, 0, −0.5)", "distance_to_the_next_valence_band_eV": 0.0}, "structure": {"cell": {"a": 6.917, "b": 7.177, "c": 7.421, "alpha": 94.48, "beta": 92.65, "gamma": 116.19}, "sites": [["Ba", "2i", 0.3138, 0.6893, 0.1326], ["Mg", "1a", 0, 0, 0], ["Mg", "2i", 0.18, 0.3828, 0.695], ["Mg", "2i", 0.1912, 0.8754, 0.6802], ["Mg", "2i", 0.389, 0.2704, 0.3789], ["F", "2i", 0.0789, 0.2781, 0.9233], ["F", "2i", 0.0955, 0.1312, 0.257], ["F", "2i", 0.1045, 0.6065, 0.7783], ["F", "2i", 0.103, 0.7714, 0.4291], ["F", "2i", 0.2796, 0.0097, 0.9405], ["F", "2i", 0.2901, 0.1734, 0.6183], ["F", "2i", 0.3232, 0.5118, 0.4775], ["F", "2i", 0.4777, 0.5595, 0.8184], ["F", "2i", 0.4933, 0.9213, 0.6805]], "relaxed_in": "r²SCAN", "starting_structure": "a calculated one from the Open Quantum Materials Database"}, "ground_state": {"method": "r²SCAN", "program": "dft", "energy_above_hull_meV_per_atom": 0, "magnetic_order": "none"}, "notes_on_the_results": {"notes": ["The valence band comes within 0.02 eV of its top at Γ too.", "Holes, whose edge lies at the zone-boundary point k = (0.5, 0, −0.5): 17.7 mₑ at 9° from [110], 35.0 at 19° from [1−10] and 65 at 15° from the normal to the ab plane, with a harmonic mean of 29.8. Their band comes within 0.02 eV of that edge at Γ, where the gap counts as direct. Their density-of-states mass, with all bands and valleys, is 24.9 mₑ. At the edge's own wavevector, the next band lies 0.13 eV lower. Among the states within 0.1 eV of the edge, that vertical distance falls to zero."]}, "run_times": {"this_property": ["r²SCAN single point with band energies, 6 runs (27 atoms, 36 k-points): from 8 s (bands at 1 k-point) to 26 s (bands at 320 k-points) on 16 vCPUs (AMD EPYC), summing to 2.2 min.", "BoltzTraP2, band interpolation and Boltzmann transport (27 atoms, 12 bands, 617 irreducible k-points): 7 s on 4 vCPUs (AMD EPYC).", "Together these used 35 vCPU-minutes."]}}